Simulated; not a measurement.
{"formula": "TbInO3", "space_group": "P6_3cm", "property": "relaxed structure and ground state", "method": {"name": "revPBE+D3", "program": "our DFT code", "in_general": "The crystal is relaxed with density functional theory in our DFT code, a plane-wave PAW code, using revPBE+D3, with spin. That is revPBE, a GGA functional, with the D3(BJ) correction for dispersion forces. DFT starts from a learned potential's guess (PET-MAD or PET-OMat) where that lies near the starting structure, and from the starting structure too where the guess goes far. A few collinear magnetic orders are tried wherever a moment survives, and the relaxation keeps the starting symmetry unless such an order lowers it. All this is at 0 K, for perfectly ordered crystals, without zero-point energy, spin–orbit coupling or a Hubbard U.", "caveats": ["Holding 4f in the core can leave false steps in formation energy against La and Lu, which keep it in the valence. We haven't measured them in revPBE+D3. A frozen 4f shell overstates the lanthanides' contraction. In our r²SCAN tests against measured cells, insulators' volumes were typically 2% too large with Pr or Nd and 1 to 2% too small with Dy to Tm, against 0.5% too large with Y, La or Lu.", "Tb's filled 4f level can really lie above the anions' bands, and narrow the gap greatly. Tb₂O₃'s measured optical gap is 3.8 eV (quoted by Gillen et al., arXiv:1208.0503), while in our test HSE06 gave 5.1 with that shell frozen.", "Our PAW files hold the 4f electrons of Tb in the core, as those of a trivalent ion, so its 4f moments and levels are left out unless a method treats that shell by name."]}, "notes": ["Tb is calculated as trivalent, with its 4f electrons held in the core, so their moment and levels are left out. Its PAW file is pslibrary's, regenerated by Quantum ESPRESSO 7.5's atomic code with an added f projector that was set by agreement with VASP."], "values": {"volume_Å3_per_atom": 14.32, "density_g_per_cm3": 7.46, "formation_energy_eV_per_atom": -2.552, "band_gap_eV": 2.16, "least_direct_gap_eV": 2.29, "magnetic_order_without_4f_moments": "none"}, "structure": {"cell": {"a": 6.339, "c": 12.348}, "sites": [["Tb", "2a", 0, 0, 0], ["Tb", "4b", "1/3", "2/3", 0.0372], ["In", "6c", 0.3335, 0, 0.2711], ["O", "2a", 0, 0, 0.3037], ["O", "4b", "1/3", "2/3", 0.2414], ["O", "6c", 0.3043, 0, 0.0999], ["O", "6c", 0.3641, 0, 0.4403]], "relaxed_in": "revPBE+D3", "starting_structure": "a measured one from the Crystallography Open Database", "before_relaxation": {"space_group": "P6_3cm", "cell": {"a": 6.309, "c": 12.307}, "sites": [["Tb", "2a", 0, 0, 0], ["Tb", "4b", "1/3", "2/3", 0.0321], ["In", "6c", 0.334, 0, 0.2688], ["O", "2a", 0, 0, 0.3], ["O", "4b", "1/3", "2/3", 0.246], ["O", "6c", 0.317, 0, 0.1001], ["O", "6c", 0.3654, 0, 0.4367]]}}, "measured": ["Measured at an unlisted temperature: a = 6.309 Å and c = 12.307 Å (Min et al., Crystals, 2023; COD 1568586). The relaxed volume is 1.3% larger. In the measured cell, the relaxed fractional coordinates put every atom within 0.09 Å of its measured place."], "notes_on_the_results": {"notes": ["Relaxed TbInO₃: space group P6_3cm, 30 atoms in the primitive cell, 14.32 Å³ per atom, 7.46 g/cm³", "Neighbours: Tb1 and Tb2 have 7 O at 2.29 to 2.52 Å. In has 5 O at 2.10 to 2.15 Å [InO₅ trigonal bipyramid]. O1 and O2 have 3 In at 2.14 to 2.15 Å and 1 Tb at 2.42 to 2.52 Å. O3 and O4 have 1 In at 2.10 to 2.12 Å and 3 Tb at 2.29 to 2.42 Å. The shortest Tb–In distance is 3.53 Å, In–In 3.66 Å and Tb–Tb 3.66 Å.", "Formation energy: −2.552 eV per atom, from hcp Tb (space group P6_3/mmc), fcc In (space group Fm-3m, not its usual form) and O₂ molecules.", "Holding 4f in the core can leave false steps in formation energy against La and Lu, which keep it in the valence. We haven't measured them in revPBE+D3. A frozen 4f shell overstates the lanthanides' contraction. In our r²SCAN tests against measured cells, insulators' volumes were typically 2% too large with Pr or Nd and 1 to 2% too small with Dy to Tm, against 0.5% too large with Y, La or Lu. Tb's filled 4f level can really lie above the anions' bands, and narrow the gap greatly. Tb₂O₃'s measured optical gap is 3.8 eV (quoted by Gillen et al., arXiv:1208.0503), while in our test HSE06 gave 5.1 with that shell frozen.", "Magnetism: no moments survive from a start with parallel spins. Tb's 4f moment is left out, since its 4f electrons are held in the core.", "Band gap (revPBE+D3): 2.16 eV, indirect, from a point near k = (0.38, 0, 0) to Γ. The least direct gap is 2.29 eV, at Γ. Here k is in the reciprocal axes of the conventional cell."]}, "run_times": {"this_calculation": ["The learned potential PET-OMat, first guess at the structure, which DFT may not use (30 atoms): 9 s on 4 vCPUs (AMD EPYC).", "Our DFT code, revPBE+D3 single point, 2 runs (30 atoms): 22 s (108 k-points) and 36 s (32 k-points, spin-polarised) on 4 vCPUs (AMD EPYC).", "Our DFT code, revPBE+D3 relaxation (30 atoms, 32 k-points, 6 steps): 70 s on 4 vCPUs (AMD EPYC).", "Our DFT code, revPBE+D3 single point with band energies (30 atoms, 32 k-points, bands at 40 k-points): 32 s on 16 vCPUs (AMD EPYC).", "Our DFT code, revPBE+D3 single point with band energies (30 atoms, 32 k-points, bands at 13 k-points): 23 s on 4 vCPUs (AMD EPYC).", "s-dftd3, D3 dispersion energies at several volumes (30 atoms): 1 s on 4 vCPUs (AMD EPYC).", "Together these used 19 vCPU-minutes."]}}